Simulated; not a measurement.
{"formula": "Ti3Zn", "space_group": "Pm-3n", "property": "electric field gradients and quadrupole couplings", "method": {"name": "r²SCAN", "program": "dft", "known_error": "In our tests on 74 crystals, none a known magnet or with a U, 83 quadrupole couplings lay typically 10% from the measured ones, but small ones can be far off, and in four salts with nearly degenerate d orbitals Fe's Mössbauer splittings were mostly 1.6 to 3 times too large."}, "notes": ["The gradients are for atoms at rest. Vzz is the tensor's principal value of largest size. A coupling is the size of eQVzz/h, for the isotope's tabulated quadrupole moment Q (Stone, IAEA, INDC(NDS)-0833, 2021)."], "caution": "Some of these results are doubtful; see the notes after them.", "structure": {"cell": {"a": 5.036}, "sites": [["Ti", "6c", 0.25, 0, 0.5], ["Zn", "2a", 0, 0, 0]], "relaxed_in": "r²SCAN", "starting_structure": "a calculated one from the Open Quantum Materials Database"}, "values": {"sites": {"Ti": {"Vzz_1e21_V_per_m2": 4.52, "asymmetry": 0.01, "Vzz_axis": "along ⟨100⟩ (towards a neighbouring Ti)", "isotope": "49Ti", "quadrupole_coupling_size_MHz": 27.0, "highest_NQR_line_MHz": 5.79}, "Zn": {"Vzz_1e21_V_per_m2": -0.14, "asymmetry": 0.13, "isotope": "67Zn", "quadrupole_coupling_size_MHz": 0.425, "highest_NQR_line_MHz": 0.127}}}, "ground_state": {"method": "r²SCAN", "program": "dft", "energy_above_hull_meV_per_atom": 10, "magnetic_order": "antiferromagnetic", "kind_of_order_is_decided_in_this_method": false}, "notes_on_the_results": {"notes": ["Among the atoms of Ti, Vzz lies along 3 different directions.", "At Zn, a coarser mesh of k-points may change the gradient by up to a quarter, or by 0.04 × 10²¹ V/m² where it is small.", "The gradients are those of the magnetic state, whose order, uneven filling of the orbitals or slight distortion can give a site a gradient or an asymmetry that the structure's symmetry forbids. Where it makes a site's atoms differ, the largest is given. Vzz runs from +4.30 to +4.52 at Ti. An NQR line leaves out the hyperfine field of that order, which would split it.", "The remaining notes are on the crystal's structure and ground state.", "The magnetic order is undecided, since the lowest states are too close to rank with confidence. DFT often gives a metal weak moments that the real one lacks, so this one's may not be real."]}, "run_times": {"this_property": ["r²SCAN single point with electric field gradients, 2 runs (16 atoms, spin-polarised): 25 s (350 k-points) and 43 s (784 k-points) on 16 vCPUs (AMD EPYC)."]}}